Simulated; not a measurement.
{"formula": "BaCoRuO6", "space_group": "P312", "property": "electronic permittivity and Born charges", "method": {"name": "HSE06 perturbation theory, with the ions held, on the structure from r²SCAN+U (U = 2.3 eV on Co), in its magnetic order", "program": "dft", "known_error": "In our tests of HSE06 on 15 magnetic insulators, beside four in which it gave no value or didn't finish, the electronic permittivity was typically 6% from the measured one, and no crystal's mean error was much over 10%, except in two compounds of Eu, whose values were 20 and 51% too high, but no tested crystal had a moment on a 4d or 5d metal."}, "notes": ["The indices and the reflectance, at normal incidence, hold well below the gap and above the vibrations, and the polarisability is by Clausius and Mossotti's relation. A single permittivity is a mean over directions, and the single index and the reflectance follow from the mean electronic permittivity. The principal indices are listed lowest first, and the birefringence is their spread.", "Tensors have x along a and y in the plane of a and b, and a Born tensor is that of the atom at its site's listed position, with a row for each direction of the field.", "The structure's stability wasn't tested in HSE06.", "The remaining notes are on the crystal's structure and ground state.", "r²SCAN+U can choose the wrong magnetic order, or give one to a crystal that really has none."], "caution": "Some of these results are doubtful; see the notes after them.", "structure": {"cell": {"a": 5.057, "c": 5.642}, "sites": [["Ba", "1a", 0, 0, 0], ["Co", "1d", "1/3", "2/3", 0.5], ["Ru", "1f", "2/3", "1/3", 0.5], ["O", "6l", 0.0024, 0.3978, 0.6873]], "relaxed_in": "r²SCAN+U (U = 2.3 eV on Co)", "starting_structure": "a calculated one from the Alexandria database"}, "values": {"electronic_permittivity": 7.17, "refractive_index": 2.68, "principal_refractive_indices": [2.006, 2.956, 2.956], "birefringence": 0.95, "reflectance_below_the_gap": 0.208, "electronic_polarisability_Å3_per_formula_unit": 20.1, "electronic_permittivity_tensor": [[8.74, 0, 0], [0, 8.74, 0], [0, 0, 4.03]], "born_charges_e": [{"site": "Ba", "mean": 3.04, "tensor": [[2.52, 0, 0], [0, 2.52, 0], [0, 0, 4.07]]}, {"site": "Co", "mean": 1.78, "tensor": [[2.22, 0, 0], [0, 2.22, 0], [0, 0, 0.89]]}, {"site": "Ru", "mean": 5.65, "tensor": [[6.56, 0, 0], [0, 6.56, 0], [0, 0, 3.82]]}, {"site": "O", "mean": -1.74, "tensor": [[-2.62, -0.18, -1.46], [-1.18, -1.14, -0.34], [-0.62, 0.3, -1.46]]}]}, "ground_state": {"method": "r²SCAN+U", "program": "dft", "energy_above_hull_meV_per_atom": 45, "magnetic_order": "antiferromagnetic"}, "notes_on_the_results": {"notes": ["Where the gap without exact exchange is narrow or closed, as it is here, HSE06's electronic permittivity can be far off.", "The remaining notes are on the crystal's structure and ground state.", "The crystal has moments on Ru, which has no U, and in our tests on such compounds the gap in r²SCAN+U was typically a third of HSE06's.", "The ground state leaves out spin–orbit coupling, which is strong on Ru, and can change or remove the moments, and with them the order and any gap."]}, "run_times": {"this_property": ["HSE06 single point (18 atoms, 48 k-points, spin-polarised): 42 s on 16 vCPUs (AMD EPYC).", "HSE06 DFPT permittivity and Born charges with their ground state (18 atoms, 48 k-points, further k-points of its own for the field's response, spin-polarised): 5.8 min on 32 vCPUs (AMD EPYC).", "Together these used 3.3 vCPU-hours."]}}